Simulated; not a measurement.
{"molecule": "TaCl4Br", "what": "The cross section and rate for the ionisation of bromotetrachlorotantalum by electrons, with its polarisability, in the gas", "formula": "BrCl4Ta", "about": "Each species is calculated as one molecule in vacuum, in its lowest form found. Molecules are chosen to fill series, and some have never been made.", "series": ["The ions of MCl4Br, in the gas", "The ions of TaCl4X, in the gas", "The ions of TaClₙBr, in the gas", "The ions of TaCl₅₋ₙBrₙ, in the gas"], "method": {"structure": "The lowest form found of the neutral, a singlet, from starts that the learned potential OrbMol-v2 proposed. It was relaxed in ωB97X-D3(BJ), in PySCF.", "cross_section": "The binary-encounter-Bethe (BEB) model of Kim and Rudd (Phys. Rev. A 50, 3954), a formula with no fitted constant, on the binding and kinetic energies of Hartree–Fock orbitals from PySCF 2.15.1. Those are in def2-TZVP. The level with the largest share (93%) of the orbital that ωB97X-D3(BJ)'s ion lacks is moved to ωB97M-V's vertical ionisation energy, as is any that lies above that, and the others keep Hartree–Fock's energies, which are often too deep. The rates depend strongly on those levels, so they're rougher than the peak. It's the total over all the ions that a collision gives, but leaves out excitation followed by autoionisation. Orbitals of like energies are listed together. Atoms beyond Ne have that basis uncontracted, and SBKJC core potentials, after Huo and Kim (Chem. Phys. Lett. 319, 576). Ionisation from those cores is left out.", "on_G₀W₀'s_levels": "The same sum, on ωB97X-D3(BJ)'s orbitals in that basis, with their binding energies from PySCF's G₀W₀ (density-fitted, by analytic continuation), and with no level moved. Each estimates a band of the photoelectron spectrum, without spin–orbit coupling, though beyond about 20 eV a real band often breaks up into satellites. Levels that DFT puts deeper than 40 eV only keep DFT's energies, and are marked so. A level's make-up is Löwdin's, in the free atoms' orbitals.", "dipole_and_polarisability": "ωB97M-V without its VV10 term, in PySCF, with all electrons in x2c-TZVPPall and diffuse functions. The polarisability is the electronic part alone, from the dipole in small static fields."}, "checks_against_measurements": ["On 1 measured peak cross section of a transition metal's compound, BEB on Hartree–Fock's levels is off by 0.30 Å² (2.0%), but that is too few to judge. BEB on G₀W₀'s levels is off by 9.7%.", "The rates, and the cross sections away from the peak, aren't checked.", "On 23 measured first photoelectron bands of transition metals' compounds (mostly closed shells), G₀W₀ is off by a mean of 0.25 eV (2.6%) and at most 0.7 eV, which passes the limit of 5% that was set beforehand. Their deeper levels aren't checked.", "On 16 measured polarisabilities (of hydrides, halides, three metallocenes and OsO4), ωB97M-V is off by a mean of 0.31 Å³ (3.6%), which passes the limit of 6% that was set beforehand, as do its trends. It had no case like this one, so this counts as unchecked."], "vertical_ionisation_energy_eV": {"ωB97M-V": 10.79, "PBE0-D3(BJ)": 10.53, "r²SCAN-D4": 10.3, "B2GP-PLYP-D3(BJ)": 10.72, "CCSD(T)": 10.8}, "Hartree–Fock_orbitals_[binding_eV,kinetic_eV,electrons]": [[11.7, 22.0, 2, "moved to the ionisation energy"], [12.3, 20.3, 2], [12.3, 25.7, 2], [12.7, 25.0, 4], [13.0, 23.0, 2], [14.2, 22.0, 6], [15.0, 21.9, 4], [15.4, 20.9, 2], [15.5, 27.0, 2], [15.9, 27.3, 2], [16.4, 22.9, 2], [28.8, 14.5, 2], [29.7, 15.9, 4], [30.3, 16.4, 2], [30.8, 14.5, 2], [54.0, 46.7, 6], [93.1, 36.2, 2]], "BEB_cross_section_Å²": {"12 eV": 0.164, "15 eV": 1.8, "20 eV": 6.65, "30 eV": 12.9, "50 eV": 17.9, "70 eV": 18.9, "100 eV": 18.2, "200 eV": 14.2, "500 eV": 8.17, "1000 eV": 4.92}, "its_peak": {"eV": 72, "Å²": 18.9}, "BEB_rate_coefficient_for_Maxwellian_electrons_m³_per_s": {"kT = 2 eV": {"value": 2.6e-16, "with_the_methods'_highest_and_lowest_ionisation_energies": [2.6e-16, 2.9e-16]}, "kT = 3 eV": {"value": 2.8e-15, "with_the_methods'_highest_and_lowest_ionisation_energies": [2.8e-15, 3e-15]}, "kT = 5 eV": {"value": 2.2e-14, "with_the_methods'_highest_and_lowest_ionisation_energies": [2.2e-14, 2.3e-14]}, "kT = 10 eV": {"value": 1.3e-13, "with_the_methods'_highest_and_lowest_ionisation_energies": [1.3e-13, 1.3e-13]}}, "on_G₀W₀'s_levels": {"G₀W₀_levels_[binding_eV,kinetic_eV,electrons,make-up]": [[10.9, 22.6, 2, "61% Br 4p, 39% Cl 3p"], [11.4, 26.1, 2, "99% Cl 3p"], [11.5, 21.5, 2, "52% Br 4p, 46% Cl 3p"], [11.7, 25.3, 4, "92% Cl 3p"], [12.0, 22.8, 2, "78% Cl 3p, 21% Br 4p"], [13.0, 22.1, 6, "76% Cl 3p"], [13.7, 23.7, 2, "35% Cl 3p, 34% Br 4p"], [13.9, 21.2, 4, "69% Cl 3p, 24% Ta 5d"], [14.3, 27.6, 4, "70% Cl 3p, 22% Ta 5d"], [14.9, 22.9, 2, "75% Cl 3p"], [24.7, 14.9, 2, "81% Br 4s"], [24.9, 16.0, 4, "88% Cl 3s"], [25.3, 16.4, 2, "92% Cl 3s"], [25.8, 14.4, 2, "78% Cl 3s"], [48.6, 46.5, 6, "98% Ta 5p", "DFT's"], [83.2, 36.7, 2, "98% Ta 5s", "DFT's"]], "BEB_cross_section_Å²": {"12 eV": 0.317, "15 eV": 3.14, "20 eV": 8.87, "30 eV": 16.0, "50 eV": 21.2, "70 eV": 21.9, "100 eV": 20.9, "200 eV": 16.0, "500 eV": 9.14, "1000 eV": 5.47}, "its_peak": {"eV": 68, "Å²": 21.9}, "BEB_rate_coefficient_for_Maxwellian_electrons_m³_per_s": {"kT = 2 eV": 4.1e-16, "kT = 3 eV": 4.1e-15, "kT = 5 eV": 3e-14, "kT = 10 eV": 1.6e-13}, "agreement": "Its first level, at 10.89 eV, is 1% above ωB97M-V's vertical ionisation energy without its spin–orbit shift. Its peak is 16% above that on Hartree–Fock's levels, and its rate at kT = 3 eV is 47% above theirs."}, "in_ωB97M-V": {"dipole_moment_D": 0.18, "mean_polarisability_Å³": 18.3}, "atoms_in_ωB97X-D3(BJ)_Å": "Ta 0.000 0.000 0.000; Cl 1.454 1.794 -0.083; Cl 1.295 -0.973 1.587; Cl -1.445 -1.802 0.083; Cl 0.367 -0.395 -2.202; Br -1.793 1.476 0.663", "run_times": ["ωB97X-D3(BJ) relaxations of a neutral species, with its vibrations, and its single points in four functionals and with spin–orbit coupling, and its ions at that structure, its Hartree–Fock orbitals and its dipole in small fields, in PySCF (6 atoms): 772 s on 8 vCPUs (AMD EPYC).", "ωB97X-D3(BJ) single points of a neutral and its cation, with the neutral's Hartree–Fock orbitals and G0W0 levels, in PySCF (6 atoms): 228 s on 8 vCPUs (AMD EPYC)."]}